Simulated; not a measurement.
{"formula": "C9H7AgBF4N7", "space_group": "P2_1/m", "property": "band gap under pressure", "method": {"name": "r²SCAN+rVV10, from cells of slightly less and more volume with the shape and atoms relaxed, at 0 K", "program": "dft", "known_error": "In our tests of r²SCAN on nine mostly stiff crystals without moments, the gap's dE/d ln V was on average 1.0 eV from the measured one and its dE/dP 7 meV per GPa, though a soft crystal's error per GPa can be many times that."}, "notes": ["Its molecules, chains or layers are only weakly bound to one another, so the modulus, and any slope per GPa, is rough.", "The remaining notes are on the crystal's structure and ground state.", "r²SCAN+rVV10 puts Cu's and Ag's filled d levels too high, so such a compound's gap is typically 0.6 to 1.1 eV too narrow, and can close."], "caution": "Some of these results are doubtful; see the notes after them.", "values": {"gap_slope_with_pressure_meV_per_GPa": -52.3, "gap_slope_with_log_volume_eV": 1.03, "least_direct_gap_slope_with_log_volume_eV": 1.05, "hydrostatic_bulk_modulus_GPa": 19.8}, "structure": {"cell": {"a": 5.572, "b": 14.155, "c": 7.602, "beta": 92.92}, "sites": [["Ag", "2a", 0, 0, 0], ["B", "2e", 0.0495, 0.25, 0.4301], ["C", "2e", 0.0365, 0.25, 0.9752], ["C", "4f", 0.3313, 0.1717, 0.8508], ["C", "4f", 0.3304, 0.0181, 0.3132], ["C", "4f", 0.3587, 0.5768, 0.2865], ["C", "4f", 0.4673, 0.5608, 0.759], ["N", "2e", 0.4478, 0.25, 0.8111], ["N", "4f", 0.1274, 0.1667, 0.9343], ["N", "4f", 0.3255, 0.0028, 0.8278], ["N", "4f", 0.4339, 0.0875, 0.7999], ["H", "2e", 0.8749, 0.25, 0.0483], ["H", "4f", 0.1907, 0.0529, 0.3819], ["H", "4f", 0.2542, 0.6366, 0.3246], ["H", "4f", 0.4184, 0.6346, 0.7592], ["F", "2e", 0.2371, 0.25, 0.3154], ["F", "2e", 0.8272, 0.25, 0.3342], ["F", "4f", 0.0639, 0.1692, 0.5377]], "relaxed_in": "r²SCAN+rVV10", "starting_structure": "a measured one from the Crystallography Open Database"}, "ground_state": {"method": "r²SCAN+rVV10", "program": "dft", "energy_above_hull_meV_per_atom": 246, "band_gap_eV": 1.95, "magnetic_order": "none"}, "notes_on_the_results": {"notes": ["With 2% less and more volume (steps of 0.02 in ln V), and the shape and atoms relaxed, the pressure changes by +0.43 and −0.36 GPa, which is a bulk modulus of 19.8 GPa. Each 1% of volume changes a by 0.37%, b by 0.17% and c by 0.43%, and the angles too.", "The r²SCAN+rVV10 gap changes by −20 meV when squeezed and by +21 meV when stretched, so dE/d ln V is 1.03 eV and dE/dP is −52.3 meV per GPa.", "The least direct gap changes by −21 meV when squeezed and by +22 meV when stretched, so its dE/d ln V is 1.05 eV and its dE/dP is −53.2 meV per GPa.", "Its elastic constants didn't settle whether the structure is mechanically stable, and these results are for it with its symmetry kept."]}, "run_times": {"this_property": ["r²SCAN+rVV10 relaxation in a fixed cell, 9 runs (58 atoms, 64 k-points): from 24 s (4 steps) to 2.5 min (8 steps) on 16 vCPUs, summing to 11 min.", "r²SCAN+rVV10 single point with band energies, 3 runs (58 atoms): from 11 s to 33 s (both of those: 16 k-points, bands at 52 k-points) on 16 vCPUs, summing to 55 s.", "Together these used 3.0 vCPU-hours."]}}